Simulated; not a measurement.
{"formula": "Tb3CuSnS7", "space_group": "P6_3", "property": "refractive index and optical absorption", "method": {"name": "r²SCAN by independent particles, moved to HSE06's gap, without excitons, local fields, phonons or spin–orbit coupling", "program": "our DFT code"}, "notes": ["The 4f electrons of Tb are held in the core, so every transition from or to them is missing, and the real crystal can absorb light below these onsets.", "The onsets share the error of HSE06's gap. In our tests on 80 compounds of Cu or Ag, HSE06 missed the measured gap by 0.35 eV on average, and was usually too narrow.", "Coordinates of k are in the reciprocal axes of the conventional cell.", "The remaining notes are on the crystal's structure and ground state.", "Tb is calculated as trivalent, with its 4f electrons held in the core, so their moment and levels are left out. Its PAW file is pslibrary's, regenerated with an added f projector that was set by agreement with VASP.", "r²SCAN puts Cu's and Ag's filled d levels too high, so such a compound's gap is typically 0.6 to 1.1 eV too narrow, and can close.", "The ground state's values with spin–orbit coupling are our DFT code's without it, plus the changes that VASP finds in r²SCAN, since our DFT code can't add it with our PAW files that hold 4f electrons in the core."], "structure": {"cell": {"a": 9.756, "c": 6.251}, "sites": [["Tb", "6c", 0.1522, 0.3601, 0], ["Cu", "2a", 0, 0, 0.1122], ["Sn", "2b", "1/3", "2/3", 0.4342], ["S", "2b", "1/3", "2/3", 0.815], ["S", "6c", 0.0829, 0.5615, 0.2555], ["S", "6c", 0.1152, 0.2604, 0.5802]], "relaxed_in": "r²SCAN", "starting_structure": "a calculated one from the Materials Project"}, "values": {"refractive_index_at_long_wavelengths": 2.6, "electronic_permittivity": 6.76, "refractive_index_at_589_nm": 2.78, "refractive_index_at_589_nm_by_polarisation": {"across c": 2.79, "along c": 2.75}, "birefringence_at_long_wavelengths": 0.024, "birefringence_at_589_nm": 0.042, "abbe_number": null, "onset_of_direct_absorption_at_1_per_μm_eV": 2.78, "onset_above_band_gap_eV": 0.22, "onset_of_direct_absorption_at_10_per_μm_eV": 3.2, "direct_absorption_at_589_nm_per_μm": 0, "efficiency_of_an_ideal_solar_cell_0.5_μm_thick_by_direct_absorption_percent": 7.2}, "ground_state": {"method": "r²SCAN", "program": "our DFT code", "energy_above_hull_meV_per_atom": 1, "magnetic_order_without_4f_moments": "none"}, "notes_on_the_results": {"notes": ["Every transition is moved up by 0.70 eV, which makes the least direct gap 2.56 eV, as in HSE06. That is also its band gap.", "The transition across r²SCAN's least direct gap, at a point near k = (0, 0, 0.35), is forbidden or nearly so: its Kane energy 2|p|²/m is under 0.01 eV. The first transition at that point whose mean Kane energy is 1 eV or more lies 1.36 eV higher.", "Some polarisation reaches 1 per μm at 2.75 eV, and at 2.95 eV all of them do, a spread of 0.20 eV. By axis, it is first reached at 2.75 eV across c and 2.95 eV along c.", "Up to 10 eV, the mean ε₂, smoothed, has peaks of 1.8 at 3.3 eV, 9.0 at 4.4 eV and 9.9 at 6.5 eV.", "The mean index rises by 0.1753 from 656 to 486 nm, for an Abbe number of 10.1, which doesn't count, since the crystal absorbs at or near those wavelengths.", "Sunlight (AM1.5G) offers 5.5 mA/cm² above the band gap of 2.56 eV, of which a film 500 nm thick on a mirror, with no reflection at its front, absorbs 3.5. With only the radiative loss of a perfect absorber with that gap, a film's efficiency would be 7.2%."], "on_the_method": {"known_error": "We have no test with 4f electrons held in the core, and in our tests on 54 other crystals with direct gaps over 1.2 eV, it missed the refractive index measured below the gap by 3% on average."}}, "run_times": {"this_property": ["Our DFT code, HSE06 single point with band energies (24 atoms, 36 k-points, bands at 3 k-points): 6.9 min on 16 vCPUs (AMD EPYC).", "Our DFT code, r²SCAN single point with independent-particle optics, 2 runs (24 atoms, 45 k-points): 72 s (1 k-point for the optics, 70 empty bands) and 18 min (127 empty bands) on 4 vCPUs (AMD EPYC).", "Together these used 3.1 vCPU-hours."]}}